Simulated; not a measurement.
{"formula": "BaSi2", "space_group": "Pnma", "property": "dielectric response", "method": {"name": "r²SCAN perturbation theory, at 0 K", "program": "dft", "known_error": "In our tests against measurements, in r²SCAN, electronic permittivities of main-group and closed-shell compounds were typically 4% too high (65 crystals), and static ones under 20 were 4% off (85, mostly measured at room temperature)."}, "notes": ["In our tests on crystals that have gaps under 1.5 eV and no Pb or Bi, the electronic permittivity was up to 40% off.", "The indices and the reflectance, at normal incidence, hold well below the gap and above the vibrations, and the polarisability is by Clausius and Mossotti's relation. A single permittivity is a mean over directions, and the single index and the reflectance follow from the mean electronic permittivity. The principal indices are listed lowest first, and the birefringence is their spread.", "Tensors have x along a and y in the plane of a and b, and a Born tensor is that of the atom at its site's listed position, with a row for each direction of the field. An element's sites are numbered in the structure's order.", "The listed frequencies are harmonic, at Γ and transverse, with each degenerate set given once. Stability away from Γ wasn't calculated."], "caution": "Some of these results are doubtful; see the notes after them.", "structure": {"cell": {"a": 9.019, "b": 6.762, "c": 11.605}, "sites": [["Ba", "4c", 0.0142, 0.25, 0.1923], ["Ba", "4c", 0.3418, 0.25, 0.9047], ["Si", "4c", 0.1981, 0.25, 0.4667], ["Si", "4c", 0.4142, 0.25, 0.5897], ["Si", "8d", 0.1948, 0.0733, 0.6445]], "relaxed_in": "r²SCAN", "starting_structure": "a calculated one from the Materials Project"}, "values": {"static_permittivity": 17.3, "electronic_permittivity": 10.3, "ionic_permittivity": 6.96, "refractive_index": 3.21, "principal_refractive_indices": [3.181, 3.219, 3.234], "birefringence": 0.053, "reflectance_below_the_gap": 0.276, "electronic_polarisability_Å3_per_formula_unit": 16.0, "static_permittivity_tensor": [[17.9, 0, 0], [0, 17.2, 0], [0, 0, 16.7]], "electronic_permittivity_tensor": [[10.5, 0, 0], [0, 10.1, 0], [0, 0, 10.4]], "born_charges_e": [{"site": "Ba1", "mean": 2.9, "tensor": [[2.46, 0, 0.12], [0, 3.23, 0], [0.1, 0, 2.99]]}, {"site": "Ba2", "mean": 2.64, "tensor": [[3.08, 0, 0.47], [0, 2.33, 0], [0.13, 0, 2.5]]}, {"site": "Si1", "mean": -1.61, "tensor": [[-1.56, 0, -0.1], [0, -1.26, 0], [-0.26, 0, -1.99]]}, {"site": "Si2", "mean": -1.14, "tensor": [[-1.32, 0, 0.31], [0, -1.18, 0], [0.22, 0, -0.94]]}, {"site": "Si3", "mean": -1.39, "tensor": [[-1.33, -0.24, 0], [0.1, -1.56, 0.23], [0.04, 0.23, -1.28]]}], "infrared_active_frequencies_cm-1": [55, 73, 79, 79, 80, 84, 102, 104, 115, 117, 117, 138, 140, 141, 144, 147, 292, 294, 305, 369, 372, 377, 392, 394, 506, 506], "permittivity_that_each_adds": [0.0, 0.21, 0.03, 0.03, 0.05, 0.03, 0.02, 0.68, 0.49, 0.72, 1.66, 1.05, 1.15, 0.26, 0.14, 0.4, 0.01, 0.0, 0.0, 0.01, 0.0, 0.0, 0.0, 0.0, 0.0, 0.0], "other_optical_frequencies_cm-1": [54, 55, 61, 62, 65, 65, 68, 70, 73, 74, 74, 75, 82, 95, 96, 111, 115, 116, 118, 121, 123, 127, 134, 136, 140, 140, 147, 147, 148, 291, 296, 304, 306, 307, 371, 373, 379, 379, 380, 394, 394, 505, 507], "highest_polar_longitudinal_frequency_cm-1": 506}, "measured": ["Measured on BaSi2 (orthorhombic, Pnma): highest zone-centre phonon 486 cm⁻¹ (film, Raman microscopy)."], "ground_state": {"method": "r²SCAN", "program": "dft", "energy_above_hull_meV_per_atom": 0, "magnetic_order": "none"}, "notes_on_the_results": {"notes": ["The k-mesh may be coarse for the vibrations. It wasn't refined further, since a small error in their forces would change the static permittivity by under 4%.", "The least direct gap is only 1.15 eV in r²SCAN, whose gaps are usually too narrow, so the electronic permittivity and the figures that grow with it may be too large. In our tests r²SCAN's ε∞ was 7% above measurement in GaAs, but 29% in Cu₂O, whose band edge has d states.", "Of the 6.96 that the ions add to the mean permittivity, 1.66 comes from the vibration at 117 cm⁻¹ (kinetic energy 79% Si and 21% Ba), 1.15 from that at 140 cm⁻¹ (82% Si and 18% Ba) and 1.05 from that at 138 cm⁻¹ (72% Si and 28% Ba). The lowest vibration that adds 0.1 or more is at 73 cm⁻¹ (99% Ba), and adds 0.21. The polar vibrations' mean frequency, weighted by what each adds and taken over inverse squares, is 119 cm⁻¹.", "The lowest optical vibration's kinetic energy is 84% Ba and 16% Si, and the highest one's 100% Si.", "The structure's symmetry forbids piezoelectricity.", "The remaining notes are on the crystal's structure and ground state.", "At its size, the gap in r²SCAN is typically 20 to 40% too narrow, by our tests, and can be under half the real one."]}, "run_times": {"this_property": ["r²SCAN DFPT Γ-point phonons, permittivity and Born charges with their ground state (24 atoms, 36 k-points, further k-points of its own for the field's response): 2.1 min on 16 vCPUs (AMD EPYC)."]}}